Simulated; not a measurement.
{"formula": "Ti2Cu3", "space_group": "P4/nmm", "property": "surface energy and work function", "of": {"face": "(1 0 1)", "termination": "TiCu, with TiCu at 0.63 Å and 2 Cu at 1.23 Å beneath it as cut"}, "method": {"name": "r²SCAN on a slab", "program": "dft", "known_error": "In our r²SCAN tests on four faces of Fe and Ni, work functions were 0.25 to 1.0 eV too low, and Fe's mean surface energy matched measurement; other magnets' are untested."}, "notes": ["The slab was started in the crystal's magnetic order, and no other was tried at the face.", "The surface stress is rough: in our test on one face of a metal, it went from 0.8 to 1.9 N/m with the mesh and the thickness.", "The moments are sizes, for each element's outermost atoms, however deep those lie. Each is within a sphere whose radius is about 0.4 of its atom's shortest bond, so a change in that bond at the face changes the value by that alone.", "The slab is bare and stoichiometric. A learned potential (PET-OMat) chose its cut and starting positions, from which r²SCAN relaxed it. A reconstruction may have been missed, and no other thickness was tried.", "The remaining notes are on the crystal's structure and ground state.", "r²SCAN can give a metal moments that are too large, or that the real one lacks, and can choose the wrong order."], "caution": "The crystal's structure or ground state is in some doubt; see the notes after the results.", "values": {"surface_energy_J_per_m2": 2.33, "work_function_eV": 3.76, "tensile_surface_stress_averaged_over_directions_N_per_m": 1.9, "outer_atoms_move_out_from_slab_middle_A": {"Ti": -0.14, "Cu": -0.16}, "moment_within_spheres_of_topmost_atoms_μB": {"Ti": 1.19}, "their_moment_within_spheres_in_the_crystal_μB": {"Ti": 0.41}}, "structure": {"origin_choice": 2, "cell": {"a": 3.119, "c": 13.92}, "sites": [["Ti", "2c", 0.25, 0.25, 0.0609], ["Ti", "2c", 0.25, 0.25, 0.6459], ["Cu", "2c", 0.25, 0.25, 0.2549], ["Cu", "2c", 0.25, 0.25, 0.4556], ["Cu", "2c", 0.25, 0.25, 0.8357]], "relaxed_in": "r²SCAN", "starting_structure": "a measured one from the Crystallography Open Database", "slab": {"atoms": 80, "thickness_A": 12.2, "surface_cell": {"a": 3.12, "b": 28.53, "gamma": 90.0}}}, "ground_state": {"method": "r²SCAN", "program": "dft", "energy_above_hull_meV_per_atom": 2, "magnetic_order": "antiferromagnetic"}, "notes_on_the_results": {"notes": ["The cut breaks 31.5 Ti–Cu (2.60 to 2.64 Å), 13.5 Cu–Cu (2.53 to 2.54 Å) and 13.5 Ti–Ti (2.78 to 3.12 Å) bonds per nm², for the two new faces together.", "Another cut of this face gives 2.38 J/m².", "The remaining notes are on the crystal's structure and ground state.", "Learned potentials relaxed some other structures of this formula and put them higher, and DFT didn't calculate them, so one may still be lower."]}, "run_times": {"this_property": ["The learned potential PET-OMat, first guess at the structure, which DFT may not use (20 atoms): 9 s on 4 vCPUs (AMD EPYC).", "The learned potential PET-OMat, screening and relaxations of candidate slabs, 3 runs (at most 96 atoms): from 31 s (1 face) to 90 s (7 faces) on 16 vCPUs, summing to 2.8 min.", "r²SCAN relaxation in a fixed cell (20 atoms, 144 k-points, spin-polarised, cell with vacuum, 3 steps): 3.0 min on 16 vCPUs (AMD EPYC).", "r²SCAN relaxation in a fixed cell, 3 runs (80 atoms, 24 k-points, spin-polarised, cell with vacuum): from 21 min (4 steps) to 49 min (5 steps) on 32 vCPUs (AMD EPYC), summing to 1.7 h.", "r²SCAN single point, 4 runs (20 atoms, spin-polarised): from 66 s (972 k-points) to 5.6 min (324 k-points, cell with vacuum) on 16 vCPUs, summing to 13 min.", "r²SCAN single point, 3 runs (80 atoms, 36 k-points, spin-polarised, cell with vacuum): 38 to 77 min each on 32 vCPUs, summing to 2.8 h.", "Together these used 151 vCPU-hours.", "These runs were for 4 cuts of its faces together."]}}